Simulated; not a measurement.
{"formula": "ZrFeAl5", "space_group": "P4/mmm", "property": "plasma frequency and Fermi velocity", "method": {"name": "r²SCAN", "program": "The DFT code and BoltzTraP2 26.3.1", "known_error": "In our tests on 28 metals, its plasma frequencies missed the measured ones by 13% in the median and were mostly too high, most of all in the magnets Fe and FeSn, at 1.7 and 2.6 times the measured."}, "notes": ["BoltzTraP2 interpolated the bands from 625 irreducible k-points. The sums over the Fermi surface are at 300 K, without spin–orbit coupling. The plasma frequency is Drude's, unscreened. All electrons are taken to have one mean free path λ, which isn't calculated. Correlations that make electrons heavier are left out.", "These are the figures of the magnetic order that is given, and can change much with that order.", "The remaining notes are on the crystal's structure and ground state.", "r²SCAN puts the magnetic metals Cr, Fe and Co too low in energy beside many of their compounds, so one that has been made can seem unstable, most of all where that element is among its competing phases.", "r²SCAN can give a metal moments that are too large, or that the real one lacks, and can choose the wrong order."], "values": {"plasma_frequency_eV": 3.51, "rms_fermi_velocity_1e5_m_per_s": 4.25, "resistivity_times_mean_free_path_1e-16_ohm_m2": 18.4, "lowest_plasma_frequency_eV": 3.19, "highest_plasma_frequency_eV": 3.66, "resistivity_times_mean_free_path_along_best_axis_1e-16_ohm_m2": 17.0, "resistivity_times_mean_free_path_along_worst_axis_1e-16_ohm_m2": 22.1}, "structure": {"cell": {"a": 4.101, "c": 6.743}, "sites": [["Zr", "1a", 0, 0, 0], ["Fe", "1b", 0, 0, 0.5], ["Al", "1c", 0.5, 0.5, 0], ["Al", "4i", 0, 0.5, 0.3072]], "relaxed_in": "r²SCAN", "starting_structure": "a calculated one from the Open Quantum Materials Database"}, "ground_state": {"method": "r²SCAN", "program": "dft", "energy_above_hull_meV_per_atom": 21, "magnetic_order": "antiferromagnetic"}, "notes_on_the_results": {"notes": ["The plasma frequency is 3.66 eV in the ab plane and 3.19 along c, with a root mean square of 3.51. On their own k-mesh, these sums have 0.42 states per eV and atom at the Fermi level.", "The resistivity times λ is 17.0 × 10⁻¹⁶ Ω m² in the ab plane and 22.1 along c, with a harmonic mean of 18.4."]}, "run_times": {"this_property": ["r²SCAN single point with band energies, 7 runs (14 atoms, 392 k-points, spin-polarised): from 16 s (bands at 46 k-points) to 52 s (bands at 320 k-points) on 16 vCPUs (AMD EPYC), summing to 3.7 min.", "BoltzTraP2, band interpolation and Boltzmann transport, 4 runs (14 atoms, 10 bands): from 6 s (46 irreducible k-points) to 10 s (625 irreducible k-points) on 4 vCPUs (AMD EPYC), summing to 31 s.", "Together these used 61 vCPU-minutes."]}}